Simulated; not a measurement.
{"formula": "FeBeSi", "space_group": "Fdd2", "property": "orbital make-up of the electronic states", "method": {"name": "r²SCAN, with Löwdin's projections of the states", "program": "our DFT code", "known_error": "In our tests on 61 crystals, our DFT code and VASP agreed within 0.05 eV on a centre and 1 point on a share nine times in ten, but another choice of orbitals often changes a share by 10 to 60% of itself, and typically moves a centre by 0.1 eV, or by 0.3 for an early metal's d and 0.7 for a metal's p."}, "notes": ["Our DFT code projects the states on free atoms' orbitals, made orthogonal by Löwdin's method, and our own script averages over energy, so counts and shares are approximate.", "A shell's centre is the mean energy of the middle 80% of its filled states, over all its element's atoms, and its marks are the means around their 10% and 90% points. Its count includes its share of the bonds, so a formally empty shell has one too.", "Energies are from the valence-band top, and states are counted down to −12 eV, or −17 for Si 3p. A shell may have gaps between its marks, so its centre is a mean and needn't be a level. Weight in a distant band can pull a mark far out, and the centre too.", "The shares of the highest filled and the lowest empty state are means over any states that are degenerate with them. Those within 0.3 eV can differ, since a flatter band nearby can outweigh that state.", "The rest of the states lies in shells that aren't named, such as most elements' outer s, or in no orbital, as between the atoms. Most metals' empty p shells aren't projected on, so their neighbours' counts and shares take in part of that weight.", "The remaining notes are on the crystal's structure and ground state.", "In an intermetallic compound, boride, carbide or silicide of a transition metal, the gap in r²SCAN can be too wide as well as too narrow."], "values": {"filled_shells": {"Fe 3d": {"electrons_per_atom": 7.1, "centre_eV": -1.56, "lower_mark_eV": -4.0, "upper_mark_eV": -0.2}, "Si 3p": {"electrons_per_atom": 2.6, "centre_eV": -4.51, "lower_mark_eV": -8.5, "upper_mark_eV": -1.2}}, "shares_within_0.3_eV_of_the_valence_band_top_percent": {"Fe 3d": 88, "Si 3p": 4, "the rest": 8}, "shares_within_0.3_eV_of_the_conduction_band_bottom_percent": {"Fe 3d": 81, "Si 3p": 8, "the rest": 11}, "shares_of_the_highest_filled_state_percent": {"Fe 3d": 87, "Si 3p": 5, "the rest": 8}, "shares_of_the_lowest_empty_state_percent": {"Fe 3d": 89, "Si 3p": 4, "the rest": 7}}, "structure": {"cell": {"a": 4.142, "b": 7.776, "c": 7.131}, "sites": [["Fe", "8a", 0, 0, 0], ["Be", "8a", 0, 0, 0.3263], ["Si", "8a", 0, 0, 0.6627]], "relaxed_in": "r²SCAN", "starting_structure": "a calculated one from the Alexandria database"}, "ground_state": {"method": "r²SCAN", "program": "our DFT code", "energy_above_hull_meV_per_atom": 0, "magnetic_order": "none"}, "run_times": {"this_property": ["Our DFT code, r²SCAN single point with density of states (6 atoms, 9×9×9 k-mesh, 17×17×17 k-mesh for the density of states): 7 s on 16 vCPUs (AMD EPYC)."]}}